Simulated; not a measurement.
{"formula": "Na3Eu(CO3)3", "space_group": "Ama2", "property": "electric field gradients and quadrupole couplings", "method": {"name": "r²SCAN", "program": "dft", "known_error": "In our tests on 74 crystals, none a known magnet or with a U, 83 quadrupole couplings lay typically 10% from the measured ones, but small ones can be far off, and in four salts with nearly degenerate d orbitals Fe's Mössbauer splittings were mostly 1.6 to 3 times too large."}, "notes": ["The gradients are for atoms at rest. Vzz is the tensor's principal value of largest size. A coupling is the size of eQVzz/h, for the isotope's tabulated quadrupole moment Q (Stone, IAEA, INDC(NDS)-0833, 2021). A site's number counts its element's sites in the structure's order.", "Spin–orbit coupling is left out, which can move the gradients at and beside Eu. In our tests it moved some heavy elements' by next to nothing, and Bi's in Bi₂Se₃ by over half.", "The remaining notes are on the crystal's structure and ground state.", "r²SCAN puts Eu's filled 4f levels too high, which narrows the gap of a compound of divalent Eu or closes it, and its volume can be 5% too small. It also binds trivalent Eu too weakly, by about 0.6 eV for each Eu atom beyond its usual error, in our test against measurement.", "Beside the open 4f shell of trivalent Ce, Eu or Yb, the gap in r²SCAN usually opens at the 4f levels, and was 4 to 8 times too narrow in our tests on five oxides.", "r²SCAN can choose the wrong magnetic order, or give one to a crystal that really has none."], "caution": "Some of these results are doubtful; see the notes after them.", "values": {"sites": {"Na1": {"Vzz_1e21_V_per_m2": -0.68, "asymmetry": 0.22, "isotope": "23Na", "quadrupole_coupling_size_MHz": 1.72, "highest_NQR_line_MHz": 0.867}, "Na2": {"Vzz_1e21_V_per_m2": -0.85, "asymmetry": 0.52, "Vzz_axis": "at 37° to its shortest bond (to O)", "isotope": "23Na", "quadrupole_coupling_size_MHz": 2.14, "highest_NQR_line_MHz": 1.12}, "Na3": {"Vzz_1e21_V_per_m2": -0.57, "asymmetry": 0.51, "Vzz_axis": "towards a neighbouring O", "isotope": "23Na", "quadrupole_coupling_size_MHz": 1.42, "highest_NQR_line_MHz": 0.741}, "Eu": {"Vzz_1e21_V_per_m2": null}, "C1": {"Vzz_1e21_V_per_m2": 2.86, "asymmetry": 0.13}, "C2": {"Vzz_1e21_V_per_m2": 3.03, "asymmetry": 0.1}, "O1": {"Vzz_1e21_V_per_m2": 11.7, "asymmetry": 0.73, "isotope": "17O", "quadrupole_coupling_size_MHz": 7.26, "highest_NQR_line_MHz": 2.01}, "O2": {"Vzz_1e21_V_per_m2": 11.3, "asymmetry": 0.71, "isotope": "17O", "quadrupole_coupling_size_MHz": 7.01, "highest_NQR_line_MHz": 1.95}, "O3": {"Vzz_1e21_V_per_m2": 12.1, "asymmetry": 0.85, "isotope": "17O", "quadrupole_coupling_size_MHz": 7.5, "highest_NQR_line_MHz": 2.03}, "O4": {"Vzz_1e21_V_per_m2": 10.9, "asymmetry": 0.74, "isotope": "17O", "quadrupole_coupling_size_MHz": 6.75, "highest_NQR_line_MHz": 1.87}, "O5": {"Vzz_1e21_V_per_m2": 11.4, "asymmetry": 0.75, "isotope": "17O", "quadrupole_coupling_size_MHz": 7.03, "highest_NQR_line_MHz": 1.94}, "O6": {"Vzz_1e21_V_per_m2": 12.2, "asymmetry": 0.84, "isotope": "17O", "quadrupole_coupling_size_MHz": 7.56, "highest_NQR_line_MHz": 2.05}}}, "structure": {"cell": {"a": 9.941, "b": 11.006, "c": 7.144}, "sites": [["Na", "4a", 0, 0, 0], ["Na", "4b", 0.25, 0.0164, 0.3189], ["Na", "4b", 0.25, 0.2936, 0.4327], ["Eu", "4b", 0.25, 0.2266, 0.9293], ["C", "4b", 0.25, 0.0105, 0.703], ["C", "8c", 0.0011, 0.2976, 0.7582], ["O", "4b", 0.25, 0.0076, 0.8858], ["O", "4b", 0.25, 0.1146, 0.6231], ["O", "4b", 0.25, 0.4118, 0.1094], ["O", "8c", 0.0098, 0.1984, 0.8507], ["O", "8c", 0.1101, 0.3584, 0.7273], ["O", "8c", 0.1127, 0.1624, 0.2011]], "relaxed_in": "r²SCAN", "starting_structure": "a measured one from the Crystallography Open Database"}, "ground_state": {"method": "r²SCAN", "program": "dft", "energy_above_hull_meV_per_atom": 0, "magnetic_order": "ferromagnetic", "kind_of_order_is_decided_in_this_method": false}, "notes_on_the_results": {"notes": ["In 10²¹ V/m², Vzz comes out as −5.03 (asymmetry 0.90) at Eu. That isn't given as a value, since the f shell isn't half full, and this calculation can't be relied on for which of its orbitals are filled.", "The gradients are those of the magnetic state, whose order, uneven filling of the orbitals or slight distortion can give a site a gradient or an asymmetry that the structure's symmetry forbids. Where it makes a site's atoms differ, the largest is given. Vzz runs from −0.68 to −0.65 at Na1. An NQR line leaves out the hyperfine field of that order, which would split it.", "Where the asymmetry is near 1, Vzz's sign and axis say little.", "The remaining notes are on the crystal's structure and ground state.", "Its Eu has a moment of about 6 μB, which marks it as trivalent, or nearly so. The real trivalent ion has no moment in its ground state, since its orbital moment, which is left out here, cancels its spin. r²SCAN also puts its one empty majority-spin 4f level at or just above the Fermi level, which closes any real gap or makes it far too narrow.", "The magnetic order is undecided, since the lowest states are too close to rank with confidence.", "The gap depends on the order: in r²SCAN and on the same k-points, another state, with opposed spins and no net moment, has a gap that is 0.06 eV wider.", "A distortion to a lower symmetry shifts atoms by up to 0.04 Å, which is averaged out in the structure that is given."]}, "run_times": {"this_property": ["r²SCAN single point with electric field gradients (64 atoms, 64 k-points, spin-polarised): 7.7 min on 16 vCPUs (AMD EPYC)."]}}